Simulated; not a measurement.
{"series": "Guests making the same hops into vacancies of amorphous Ru₃₇Ta₃₇N₂₆, in which only the guest changes", "guest": "V", "host": "amorphous Ru₃₇Ta₃₇N₂₆", "what": "One V atom on a site of Ru or Ta, hopping into a vacancy of that site's element beside it. A real glass needn't diffuse by vacancies, which can close up, above all when it's warm.", "method": "Plane-wave PAW DFT in our DFT code, in neutral cells at the host's own lattice, with a Gaussian smearing of 0.1 eV and no vibrational terms. r²SCAN relaxed the atoms to about 0.025 eV/Å, and ran climbing-image elastic bands to 0.06, at the one k-point (¼, ¼, ¼) and without the program's default test that a top has only one unstable direction. Its energies are single points with a search for lower electronic states, on a shifted 2×2×2 mesh, with a smooth cutoff centred on 510 eV, and are extrapolated to no smearing. PBEsol and RPBE have the same structures, scaled to the host's volume in that functional, with no relaxation or search of their own, so a very low barrier can come out negative. They start from r²SCAN's state, or for a foreign guest from V to Ni afresh, with a moment on it.", "search": "The learned potential PET-MAD-S 1.6 tried 24 random vacancies, each with up to three of its nearest like atoms. 21 stayed open at both ends of a hop with a barrier, and each took its easiest such hop. r²SCAN ran 12 of them for the host's own atom, and these are among those that it confirmed. So they aren't a fair sample of all its sites, and probably favour that atom over a guest. A guest starts from that atom's band. The potential also relaxed three bowed paths for it, and r²SCAN ran the lowest that went another way, if that was about as low. Other neighbours' hops, and the vacancy's way back round the guest, weren't tried.", "definitions": "The substitution energy is that of exchanging a host atom for the guest, with both elements as reservoirs. It and the binding count from any lower state to which the host relaxed once its atom was put back (host_settled_by_eV). A vacancy's formation energy is against its own element too. The binding is positive where the guest makes the vacancy cheaper to form. The barrier is the path's top over its start. The activation over the host's own atom is the guest's barrier, less that atom's on the same hop and less the binding. An element's reference is its crystal, relaxed in each functional: body-centred cubic V; hexagonal close-packed Ru; body-centred cubic Ta. A rate is (kT/h) exp(−barrier/kT), with that prefactor assumed, for a guest that is already at the start. It ignores the hop back, and so is no rate of diffusion. Neighbours lie within 0.45 Å of the sum of the two covalent radii. Charges and volumes are Bader's, and are null where the program warned of unstable basins at or beside the guest, and for Be, whose charges proved erratic. Moments are Hirshfeld's, and in a host that is otherwise no magnet a small one on the cell alone may be an artefact. atoms_near lists those within 3.6 Å of the guest, by their x, y and z from it in Å. band is at the one k-point, and gives each image's distance of the guest from its start in Å, and its energy in eV. Of the other bands, an unfinished one was usually stopped as too high, so its top is no saddle, and one to no well ends under 0.05 eV below its top. band's_warnings are the program's own codes. estimated_change_at_a_relaxed_volume_eV comes from the pressures and the bulk modulus, and isn't included in any value.", "lab_check": "This sort of host hasn't been checked. In metallic glasses, changes between guests in the main method's mean activation over the host's own atom missed those in measured activation energies of diffusion by 105% of their size.", "known_errors": "Sites differ, and one guest's barriers in one host scatter by a median 60% of their mean. A missed path leaves a barrier too high. Twice as many bowed paths from another seed moved 48 barriers by a mean of 0.000 eV (0.0% of their mean size). Going from the one k-point to the mesh moved 1309 barriers of voids and vacancies by a mean of 0.05 eV (5% of their mean size), and a 3×3×3 mesh then moved 16 voids' barriers by a mean of 0.02 eV (1% of their mean size). VASP's r²SCAN, on the same structures, differed from 23 barriers by a mean of 0.005 eV (0.5% of their mean size). The test of a top's order left 13 voids' barriers unchanged, 12 of them in metallic glasses. Three more, in trial cells of nitrides, gave no comparison, as the repeat found a lower start. No larger cell was tried.", "the_host": {"cells": "3 periodic cells with no surface, chosen from four or five for a low energy and no strong Bragg peak, though so small a cell can be partly ordered or demixed. Learned potentials quenched them from the melt (NEP89, under 1 GPa, at about 40 and 100 K/ps), with springs to keep hot anions from pairing. The learned PET-MAD-S 1.6 annealed each briefly and kept whichever of 540 or more local disturbances, swaps of unlike atoms among them, lowered it, and r²SCAN relaxed it to about zero stress. Such a glass can still settle further, and a deposited film can be more porous, less pure or crystalline.", "atoms_in_a_cell": {"N": 28, "Ru": 40, "Ta": 40}, "in_r²SCAN_without_spin": {"density_g_cm3": 13.24, "one_cell's_rough_bulk_modulus_GPa": 230, "states_at_the_Fermi_level_per_eV_and_atom": 0.48, "mean_Bader_charges_e": {"N": -1.59, "Ru": -0.57, "Ta": 1.68}}}, "over_the_hops": {"on_Ru_sites": {"substitution_energy_eV": {"count": 2, "mean": {"r²SCAN": -0.15, "PBEsol": -0.1, "RPBE": -0.13}, "r²SCAN's_range": [-0.16, -0.14], "r²SCAN's_standard_error": 0.01, "methods'_agreement_beyond_0.05_eV": {"on_each_member's_sign": {"agree": 2, "disagree": 0}, "on_each_pair's_order": {"agree": 0, "disagree": 0, "too_close_to_tell": 1}}}, "binding_to_the_vacancy_eV": {"count": 1, "mean": {"r²SCAN": 0.49, "PBEsol": 0.42, "RPBE": 0.46}, "methods'_agreement_beyond_0.05_eV": {"on_each_member's_sign": {"agree": 1, "disagree": 0}}}, "barrier_eV": {"count": 2, "mean": {"r²SCAN": 1.05, "PBEsol": 0.89, "RPBE": 1.06}, "r²SCAN's_range": [0.56, 1.53], "r²SCAN's_standard_error": 0.48, "methods'_agreement_beyond_0.05_eV": {"on_each_member's_sign": {"agree": 2, "disagree": 0}, "on_each_pair's_order": {"agree": 1, "disagree": 0}}}, "activation_over_the_host's_own_atom_eV": {"count": 1, "mean": {"r²SCAN": -1.04, "PBEsol": -1.14, "RPBE": -0.96}, "methods'_agreement_beyond_0.05_eV": {"on_each_member's_sign": {"agree": 1, "disagree": 0}}}}, "on_Ta_sites": {"substitution_energy_eV": {"count": 2, "mean": {"r²SCAN": 0.4, "PBEsol": 0.37, "RPBE": 0.37}, "r²SCAN's_range": [0.36, 0.43], "r²SCAN's_standard_error": 0.04, "methods'_agreement_beyond_0.05_eV": {"on_each_member's_sign": {"agree": 2, "disagree": 0}, "on_each_pair's_order": {"agree": 1, "disagree": 0}}}, "binding_to_the_vacancy_eV": {"count": 1, "mean": {"r²SCAN": -0.16, "PBEsol": -0.14, "RPBE": -0.14}, "methods'_agreement_beyond_0.05_eV": {"on_each_member's_sign": {"agree": 1, "disagree": 0}}}, "barrier_eV": {"count": 2, "mean": {"r²SCAN": 1.22, "PBEsol": 1.21, "RPBE": 1.2}, "r²SCAN's_range": [1.02, 1.42], "r²SCAN's_standard_error": 0.2, "methods'_agreement_beyond_0.05_eV": {"on_each_member's_sign": {"agree": 2, "disagree": 0}, "on_each_pair's_order": {"agree": 0, "disagree": 1}}}, "activation_over_the_host's_own_atom_eV": {"count": 1, "mean": {"r²SCAN": -0.36, "PBEsol": -0.29, "RPBE": -0.32}, "methods'_agreement_beyond_0.05_eV": {"on_each_member's_sign": {"agree": 1, "disagree": 0}}}}}, "hops": [{"hop": 1, "cell": 1, "between_sites_of": "Ru", "no_binding": "Beside the vacancy the guest led to an arrangement that is lower for the host's own atom too, and that gain would count as binding.", "barrier_eV": {"r²SCAN": 0.56, "PBEsol": 0.44, "RPBE": 0.64}, "end_over_start_eV": {"r²SCAN": 0.21, "PBEsol": 0.06, "RPBE": 0.31}, "substitution_energy_eV": {"r²SCAN": -0.16, "PBEsol": -0.13, "RPBE": -0.15}, "barrier_of_the_host's_own_atom_eV": {"r²SCAN": 0.83, "PBEsol": 0.74, "RPBE": 0.73}, "vacancy's_formation_energy_with_no_guest_eV": {"PBEsol": 1.61, "RPBE": 1.44}, "log10_of_the_hop's_rate_per_s": {"100 °C": {"r²SCAN": 5.3, "PBEsol": 6.9, "RPBE": 4.3, "spread": 2.6}, "400 °C": {"r²SCAN": 8.9, "PBEsol": 9.8, "RPBE": 8.4, "spread": 1.4}}, "in_r²SCAN": {"with_no_vacancy": {"distance_from_the_site_Å": 0.2, "neighbours": {"Ru": {"count": 8, "shortest_Å": 2.39, "mean_Å": 2.8}, "Ta": {"count": 5, "shortest_Å": 2.64, "mean_Å": 2.89}}, "charge_e": 0.89, "volume_Å³": 10.3, "moment_μB": 0.3, "cell's_moment_μB": 0.3, "moment's_size_in_each_method_μB": {"r²SCAN": 0.3, "PBEsol": 0.0, "RPBE": 0.0}}, "at_the_start": {"neighbours": {"Ru": {"count": 6, "shortest_Å": 2.38, "mean_Å": 2.69}, "Ta": {"count": 5, "shortest_Å": 2.57, "mean_Å": 2.8}}, "charge_e": 0.73, "volume_Å³": 10.5, "moment_μB": 0.0, "atoms_near": "Ru -1.49 0.88 -1.63; Ru 0.08 -2.41 -0.18; Ru 0.53 -1.16 2.13; Ta -2.22 -0.97 0.85; Ta 2.48 0.94 -0.15; Ta -0.24 2.71 0.31; Ta 0.95 -0.37 -2.56; Ru -1.20 0.86 2.32; Ru 1.51 1.38 2.14; Ru 0.88 2.15 -2.12; Ta -1.65 -1.69 -2.30; Ru -2.79 1.96 0.51; N 1.89 2.95 -0.49"}, "at_the_top": {"neighbours": {"Ru": {"count": 6, "shortest_Å": 2.31, "mean_Å": 2.88}, "Ta": {"count": 7, "shortest_Å": 2.75, "mean_Å": 3.07}}, "charge_e": 0.89, "volume_Å³": 11.5, "moment_μB": 0.0, "atoms_near": "Ru -1.37 -1.86 -0.01; Ru -0.88 -0.17 2.23; Ru 2.15 -0.03 -1.65; Ta 1.45 2.33 0.00; Ta -0.11 1.08 -2.52; Ta 0.44 -1.83 -2.39; Ru 0.26 2.23 2.13; Ta 2.01 -0.34 2.41; Ta 2.30 -2.17 0.10; Ta -3.13 0.10 0.76; Ru 0.17 -2.62 2.06; Ru -2.32 2.05 -1.47; Ta -2.58 -0.49 -2.21"}, "moving_most_across_the_top": "the guest", "at_the_end": {"neighbours": {"Ru": {"count": 6, "shortest_Å": 2.38, "mean_Å": 2.79}, "Ta": {"count": 5, "shortest_Å": 2.67, "mean_Å": 2.84}}, "charge_e": 0.77, "volume_Å³": 11.4, "moment_μB": 0.0}, "jump_Å": 2.16, "neighbours_left_behind": 6, "other_atoms_that_moved_over_1_Å": [], "band": [[0.0, 0.0], [0.1, 0.14], [0.3, 0.2], [0.8, 0.42], [1.6, 0.49], [2.1, 0.3], [2.1, 0.29], [2.1, 0.3], [2.2, 0.25]], "moved_with_spin": true, "rise_in_the_cell's_pressure_from_start_to_top_GPa": -0.61, "estimated_change_at_a_relaxed_volume_eV": {"barrier": -0.04}}}, {"hop": 2, "cell": 1, "between_sites_of": "Ta", "no_binding": "The guest's places with and without the vacancy are 1.1 Å apart, so the difference between two sites might count as binding.", "doubts": ["At the start, the guest lies over 1 Å from its place in the hop of the host's own atom."], "barrier_eV": {"r²SCAN": 1.42, "PBEsol": 1.16, "RPBE": 1.44}, "end_over_start_eV": {"r²SCAN": 0.92, "PBEsol": 0.64, "RPBE": 1.13}, "substitution_energy_eV": {"r²SCAN": 0.36, "PBEsol": 0.31, "RPBE": 0.32}, "barrier_of_the_host's_own_atom_eV": {"r²SCAN": 1.47, "PBEsol": 1.43, "RPBE": 1.57}, "vacancy's_formation_energy_with_no_guest_eV": {"r²SCAN": 2.0, "PBEsol": 2.26, "RPBE": 1.8}, "log10_of_the_hop's_rate_per_s": {"100 °C": {"r²SCAN": -6.3, "PBEsol": -2.8, "RPBE": -6.5, "spread": 3.7}, "400 °C": {"r²SCAN": 2.5, "PBEsol": 4.4, "RPBE": 2.4, "spread": 2.0}}, "in_r²SCAN": {"with_no_vacancy": {"distance_from_the_site_Å": 0.1, "neighbours": {"N": {"count": 3, "shortest_Å": 2.0, "mean_Å": 2.09}, "Ru": {"count": 4, "shortest_Å": 2.65, "mean_Å": 2.72}, "Ta": {"count": 7, "shortest_Å": 2.77, "mean_Å": 3.1}}, "charge_e": 1.28, "volume_Å³": 9.6, "moment_μB": 0.6, "cell's_moment_μB": 0.4, "moment's_size_in_each_method_μB": {"r²SCAN": 0.6, "PBEsol": 0.0, "RPBE": 0.0}}, "at_the_start": {"neighbours": {"N": {"count": 2, "shortest_Å": 1.88, "mean_Å": 1.97}, "Ru": {"count": 3, "shortest_Å": 2.32, "mean_Å": 2.5}, "Ta": {"count": 7, "shortest_Å": 2.95, "mean_Å": 3.24}}, "charge_e": 1.36, "volume_Å³": 10.0, "moment_μB": 0.0, "atoms_near": "N -1.83 0.43 -0.14; N -0.63 -1.94 0.29; Ru 0.80 1.41 -1.66; Ru 0.66 1.91 1.15; Ru 2.20 -0.95 -1.53; Ta -1.93 1.37 1.77; Ta -1.48 2.41 -1.11; Ta 0.89 -2.89 -0.65; Ta 3.07 0.64 0.55; Ta -2.30 -2.09 -0.88; N -1.54 -0.93 2.82; Ta -0.34 -2.75 2.25"}, "at_the_top": {"neighbours": {"N": {"count": 2, "shortest_Å": 1.93, "mean_Å": 2.0}, "Ru": {"count": 3, "shortest_Å": 2.27, "mean_Å": 2.58}, "Ta": {"count": 5, "shortest_Å": 2.94, "mean_Å": 3.27}}, "charge_e": 1.36, "volume_Å³": 10.8, "moment_μB": 1.1, "cell's_moment_μB": 0.9, "moment's_size_in_each_method_μB": {"r²SCAN": 1.1, "PBEsol": 0.0, "RPBE": 0.3}, "atoms_near": "N -1.20 1.05 1.08; N -0.42 -1.68 1.15; Ru 1.00 1.85 -0.87; Ru 2.50 -0.77 -0.58; Ru 0.71 1.97 1.84; N -2.40 -0.83 -1.29; Ta 1.10 -2.71 0.31; Ta -2.13 -2.26 0.23; Ta -1.33 2.86 -0.05; Ru 2.06 0.48 -2.74; Ta -3.42 0.73 0.51; Ru 0.99 -2.18 -2.67"}, "moving_most_across_the_top": "the guest", "at_the_end": {"neighbours": {"N": {"count": 3, "shortest_Å": 2.15, "mean_Å": 2.18}, "Ru": {"count": 5, "shortest_Å": 2.36, "mean_Å": 2.92}, "Ta": {"count": 6, "shortest_Å": 2.87, "mean_Å": 3.21}}, "charge_e": 1.31, "volume_Å³": 10.3, "moment_μB": 1.5, "cell's_moment_μB": 1.1, "moment's_size_in_each_method_μB": {"r²SCAN": 1.5, "PBEsol": 0.4, "RPBE": 1.0}}, "jump_Å": 1.82, "neighbours_left_behind": 5, "other_atoms_that_moved_over_1_Å": ["N 1.1"], "band": [[0.0, 0.0], [0.0, 0.06], [0.1, 0.14], [0.3, 0.56], [0.6, 1.16], [1.0, 1.39], [1.4, 1.25], [1.5, 1.22], [1.6, 1.16], [1.7, 1.0], [1.8, 0.89]], "moved_with_spin": true, "rise_in_the_cell's_pressure_from_start_to_top_GPa": -1.12, "estimated_change_at_a_relaxed_volume_eV": {"barrier": -0.07}}}, {"hop": 3, "cell": 2, "between_sites_of": "Ta", "barrier_eV": {"r²SCAN": 1.02, "PBEsol": 1.25, "RPBE": 0.97}, "end_over_start_eV": {"r²SCAN": 0.32, "PBEsol": 0.3, "RPBE": 0.15}, "substitution_energy_eV": {"r²SCAN": 0.43, "PBEsol": 0.43, "RPBE": 0.41}, "binding_to_the_vacancy_eV": {"r²SCAN": -0.16, "PBEsol": -0.14, "RPBE": -0.14}, "activation_over_the_host's_own_atom_eV": {"r²SCAN": -0.36, "PBEsol": -0.29, "RPBE": -0.32}, "barrier_of_the_host's_own_atom_eV": {"r²SCAN": 1.54, "PBEsol": 1.68, "RPBE": 1.43}, "vacancy's_formation_energy_with_no_guest_eV": {"r²SCAN": 2.91, "PBEsol": 3.19, "RPBE": 2.65}, "log10_of_the_hop's_rate_per_s": {"100 °C": {"r²SCAN": -0.9, "PBEsol": -4.0, "RPBE": -0.2, "spread": 3.8}, "400 °C": {"r²SCAN": 5.5, "PBEsol": 3.8, "RPBE": 5.9, "spread": 2.1}}, "in_r²SCAN": {"with_no_vacancy": {"distance_from_the_site_Å": 0.0, "neighbours": {"N": {"count": 3, "shortest_Å": 1.96, "mean_Å": 2.01}, "Ru": {"count": 3, "shortest_Å": 2.5, "mean_Å": 2.67}, "Ta": {"count": 5, "shortest_Å": 2.94, "mean_Å": 3.07}}, "charge_e": 1.45, "volume_Å³": 10.0, "moment_μB": 0.7, "cell's_moment_μB": 0.5, "moment's_size_in_each_method_μB": {"r²SCAN": 0.7, "PBEsol": 0.0, "RPBE": 0.0}}, "at_the_start": {"neighbours": {"N": {"count": 3, "shortest_Å": 1.87, "mean_Å": 1.99}, "Ru": {"count": 3, "shortest_Å": 2.37, "mean_Å": 2.67}, "Ta": {"count": 4, "shortest_Å": 2.95, "mean_Å": 3.13}}, "charge_e": 1.53, "volume_Å³": 9.7, "moment_μB": 0.0, "atoms_near": "N -0.45 -1.73 0.56; N 1.92 -0.43 0.48; N 0.42 1.77 0.98; Ru 0.15 0.16 -2.36; Ru -2.27 0.43 -1.38; Ta 2.58 0.46 -1.35; Ru -1.24 2.68 0.05; Ta 2.31 1.28 1.65; Ta -2.46 -1.96 0.44; Ta -2.96 0.96 1.04; Ru -1.86 -1.95 -2.17; N -2.64 -0.78 2.19; Ru 1.01 2.69 -2.16"}, "at_the_top": {"neighbours": {"N": {"count": 2, "shortest_Å": 1.83, "mean_Å": 1.93}, "Ru": {"count": 3, "shortest_Å": 2.36, "mean_Å": 2.64}, "Ta": {"count": 4, "shortest_Å": 2.96, "mean_Å": 3.15}}, "charge_e": 1.44, "volume_Å³": 11.1, "moment_μB": 1.1, "cell's_moment_μB": 0.4, "moment's_size_in_each_method_μB": {"r²SCAN": 1.1, "PBEsol": 0.0, "RPBE": 0.7}, "atoms_near": "N -0.70 -1.02 1.34; N 1.81 0.46 0.82; Ru -0.01 1.04 -2.11; Ru -2.18 1.27 -0.75; Ru -2.05 -1.03 -1.83; Ta 2.34 1.55 -0.95; Ta -2.63 -1.19 0.84; Ta -0.06 -2.85 1.45; N 0.44 2.87 1.54; N 1.62 -2.84 0.42; Ta 3.06 -1.13 1.04; Ru 2.23 -0.34 -2.61"}, "moving_most_across_the_top": "the guest", "at_the_end": {"neighbours": {"N": {"count": 2, "shortest_Å": 1.85, "mean_Å": 2.09}, "Ru": {"count": 7, "shortest_Å": 2.48, "mean_Å": 2.85}, "Ta": {"count": 5, "shortest_Å": 2.82, "mean_Å": 3.28}}, "charge_e": 1.33, "volume_Å³": 10.2, "moment_μB": 0.0}, "jump_Å": 2.53, "neighbours_left_behind": 6, "other_atoms_that_moved_over_1_Å": [], "band": [[0.0, 0.0], [0.1, 0.11], [0.3, 0.54], [1.0, 0.98], [1.6, 0.8], [1.9, 0.64], [2.2, 0.63], [2.5, 0.48], [2.5, 0.37]], "moved_with_spin": true, "rise_in_the_cell's_pressure_from_start_to_top_GPa": 1.26, "estimated_change_at_a_relaxed_volume_eV": {"barrier": 0.06}}}, {"hop": 4, "cell": 3, "between_sites_of": "Ru", "barrier_eV": {"r²SCAN": 1.53, "PBEsol": 1.33, "RPBE": 1.48}, "end_over_start_eV": {"r²SCAN": 1.37, "PBEsol": 1.15, "RPBE": 1.23}, "substitution_energy_eV": {"r²SCAN": -0.14, "PBEsol": -0.06, "RPBE": -0.1}, "binding_to_the_vacancy_eV": {"r²SCAN": 0.49, "PBEsol": 0.42, "RPBE": 0.46}, "activation_over_the_host's_own_atom_eV": {"r²SCAN": -1.04, "PBEsol": -1.14, "RPBE": -0.96}, "barrier_of_the_host's_own_atom_eV": {"r²SCAN": 2.09, "PBEsol": 2.05, "RPBE": 1.98}, "vacancy's_formation_energy_with_no_guest_eV": {"r²SCAN": 0.49, "PBEsol": 0.74, "RPBE": 0.46}, "log10_of_the_hop's_rate_per_s": {"100 °C": {"r²SCAN": -7.8, "PBEsol": -5.0, "RPBE": -7.1, "spread": 2.8}, "400 °C": {"r²SCAN": 1.7, "PBEsol": 3.2, "RPBE": 2.0, "spread": 1.5}}, "in_r²SCAN": {"with_no_vacancy": {"distance_from_the_site_Å": 0.3, "neighbours": {"N": {"count": 2, "shortest_Å": 1.93, "mean_Å": 1.98}, "Ru": {"count": 5, "shortest_Å": 2.75, "mean_Å": 2.96}, "Ta": {"count": 8, "shortest_Å": 2.78, "mean_Å": 3.07}}, "charge_e": 1.09, "volume_Å³": 10.6, "moment_μB": 1.1, "cell's_moment_μB": 1.3, "moment's_size_in_each_method_μB": {"r²SCAN": 1.1, "PBEsol": 0.0, "RPBE": 0.6}}, "at_the_start": {"neighbours": {"N": {"count": 2, "shortest_Å": 1.87, "mean_Å": 1.9}, "Ru": {"count": 4, "shortest_Å": 2.71, "mean_Å": 2.84}, "Ta": {"count": 7, "shortest_Å": 2.66, "mean_Å": 3.02}}, "charge_e": 1.13, "volume_Å³": 10.1, "moment_μB": 0.5, "cell's_moment_μB": 0.7, "moment's_size_in_each_method_μB": {"r²SCAN": 0.5, "PBEsol": 0.0, "RPBE": 0.0}}, "at_the_top": {"neighbours": {"N": {"count": 3, "shortest_Å": 1.96, "mean_Å": 2.18}, "Ru": {"count": 1, "shortest_Å": 2.66, "mean_Å": 2.66}, "Ta": {"count": 9, "shortest_Å": 2.71, "mean_Å": 3.01}}, "charge_e": 0.99, "volume_Å³": 11.6, "moment_μB": 1.2, "cell's_moment_μB": 1.6, "moment's_size_in_each_method_μB": {"r²SCAN": 1.2, "PBEsol": 0.0, "RPBE": 0.6}}, "moving_most_across_the_top": "the guest", "at_the_end": {"neighbours": {"N": {"count": 2, "shortest_Å": 1.94, "mean_Å": 1.95}, "Ru": {"count": 1, "shortest_Å": 2.42, "mean_Å": 2.42}, "Ta": {"count": 9, "shortest_Å": 2.74, "mean_Å": 3.01}}, "charge_e": 0.88, "volume_Å³": 11.9, "moment_μB": 0.0}, "jump_Å": 3.2, "neighbours_left_behind": 9, "other_atoms_that_moved_over_1_Å": [], "band": [[0.0, 0.0], [0.6, 0.59], [1.2, 1.12], [1.7, 1.05], [2.0, 1.21], [2.3, 1.44], [2.9, 1.47], [3.1, 1.34], [3.2, 1.19]], "moved_with_spin": true, "rise_in_the_cell's_pressure_from_start_to_top_GPa": 0.19, "estimated_change_at_a_relaxed_volume_eV": {"barrier": 0.01}}}], "run_times": ["r²SCAN relaxations and elastic bands in our DFT code, for a hop into a vacancy, 4 runs (107 atoms): 36 to 71 s each on one H200.", "searches for lower electronic states, and single points in r²SCAN, PBEsol and RPBE, in our DFT code, 6 runs (107 to 108 atoms): 45 to 153 s each on one H200.", "a search for paths on the learned potential PET-MAD-S 1.6, 4 runs (107 atoms): 644 to 853 s each on 4 vCPUs (AMD EPYC).", "r²SCAN relaxations and elastic bands in our DFT code, for a hop into a vacancy, 4 runs (107 atoms): 137 to 227 s each on one H100.", "searches for lower electronic states, and single points in r²SCAN, PBEsol and RPBE, in our DFT code, 9 runs (107 to 108 atoms): 42 to 140 s each on one H100.", "r²SCAN relaxations in our DFT code, of a guest on the host's site, 4 runs (108 atoms): 641 to 2,704 s each on 8 vCPUs (AMD EPYC, Intel Xeon).", "r²SCAN relaxation of an element's crystal in our DFT code, 3 runs (1 to 2 atoms): 10 to 12 s each on 8 vCPUs (AMD EPYC).", "PBEsol relaxation of an element's crystal in our DFT code, 3 runs (1 to 2 atoms): 8 to 9 s each on 8 vCPUs (AMD EPYC).", "RPBE relaxation of an element's crystal in our DFT code, 3 runs (1 to 2 atoms): 8 to 9 s each on 8 vCPUs (AMD EPYC)."]}